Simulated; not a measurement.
{"formula": "Ca3Fe3SbSi2O14", "space_group": "P321", "property": "electronic permittivity and Born charges", "method": {"name": "HSE06 perturbation theory, with the ions held, on the structure from r²SCAN+U (U = 2.5 eV on Fe), in its magnetic order and averaged over that order's domains", "program": "dft", "known_error": "In our tests of HSE06 on 15 magnetic insulators, beside four in which it gave no value or didn't finish, the electronic permittivity was typically 6% from the measured one, and no crystal's mean error was much over 10%, except in two compounds of Eu, whose values were 20 and 51% too high."}, "notes": ["The indices and the reflectance, at normal incidence, hold well below the gap and above the vibrations, and the polarisability is by Clausius and Mossotti's relation. A single permittivity is a mean over directions, and the single index and the reflectance follow from the mean electronic permittivity. The principal indices are listed lowest first, and the birefringence is their spread.", "Tensors have x along a and y in the plane of a and b, and a Born tensor is that of the atom at its site's listed position, with a row for each direction of the field. An element's sites are numbered in the structure's order.", "The structure's stability wasn't tested in HSE06.", "The values leave out spin–orbit coupling.", "The remaining notes are on the crystal's structure and ground state.", "In our tests on oxides, the gap in r²SCAN with a U missed measured ones by 0.5 eV on average, and was about as often too wide as too narrow.", "r²SCAN+U can choose the wrong magnetic order, or give one to a crystal that really has none."], "caution": "The crystal's structure or ground state is in some doubt; see the notes after the results.", "structure": {"cell": {"a": 8.125, "c": 5.078}, "sites": [["Ca", "3e", 0.4268, 0, 0], ["Fe", "3f", 0.7499, 0, 0.5], ["Sb", "1a", 0, 0, 0], ["Si", "2d", "1/3", "2/3", 0.4467], ["O", "2d", "1/3", "2/3", 0.762], ["O", "6g", 0.0784, 0.2227, 0.7673], ["O", "6g", 0.1548, 0.6766, 0.3099]], "relaxed_in": "r²SCAN+U (U = 2.5 eV on Fe)", "starting_structure": "a calculated one from the Materials Cloud three-dimensional crystals database, as copied in the data set Massive Atomic Diversity"}, "values": {"electronic_permittivity": 3.38, "refractive_index": 1.84, "principal_refractive_indices": [1.823, 1.823, 1.867], "birefringence": 0.044, "reflectance_below_the_gap": 0.087, "electronic_polarisability_Å3_per_formula_unit": 30.6, "electronic_permittivity_tensor": [[3.32, 0, 0], [0, 3.32, 0], [0, 0, 3.48]], "born_charges_e": [{"site": "Ca", "mean": 2.56, "tensor": [[2.83, 0, 0], [0, 2.26, 0.04], [0, -0.13, 2.6]]}, {"site": "Fe", "mean": 3.11, "tensor": [[3.38, 0, 0], [0, 2.77, 0.26], [0, -0.41, 3.17]]}, {"site": "Sb", "mean": 4.62, "tensor": [[3.85, 0, 0], [0, 3.85, 0], [0, 0, 6.18]]}, {"site": "Si", "mean": 3.25, "tensor": [[3.55, 0.25, 0], [-0.25, 3.55, 0], [0, 0, 2.64]]}, {"site": "O1", "mean": -1.82, "tensor": [[-1.69, -0.02, 0], [0.02, -1.69, 0], [0, 0, -2.08]]}, {"site": "O2", "mean": -2.05, "tensor": [[-1.78, -0.14, 0.56], [-0.02, -1.84, 0.38], [0.59, 0.37, -2.54]]}, {"site": "O3", "mean": -2.03, "tensor": [[-2.92, 0.31, 0.07], [0.42, -1.6, -0.21], [0.03, -0.22, -1.57]]}]}, "ground_state": {"method": "r²SCAN+U", "program": "dft", "energy_above_hull_meV_per_atom": 42, "magnetic_order": "ferrimagnetic", "kind_of_order_is_decided_in_this_method": false}, "notes_on_the_results": {"notes": ["The remaining notes are on the crystal's structure and ground state.", "The magnetic order is undecided, since most of the net moment is that of Fe spins, alone or in chains or layers, on which the other spins' couplings largely cancel, and no order was obtained that differs only in that these alternate.", "A non-collinear magnetic order, of which none was calculated, is likely to be lower."]}, "run_times": {"this_property": ["HSE06 single point (23 atoms, 9 k-points, spin-polarised): 30 s on 16 vCPUs (AMD EPYC).", "HSE06 DFPT permittivity and Born charges with their ground state (23 atoms, 9 k-points, spin-polarised): 7.3 min on 16 vCPUs (AMD EPYC).", "Together these used 2.1 vCPU-hours."]}}